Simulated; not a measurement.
{"formula": "NaFeO3", "space_group": "R-3", "property": "refractive index and optical absorption", "method": {"name": "r²SCAN+U by independent particles, moved to HSE06's gap, without excitons, local fields, phonons or spin–orbit coupling", "program": "dft", "known_error": "We have no test on magnets, and in our tests on 54 other crystals with direct gaps over 1.2 eV, it missed the refractive index measured below the gap by 3% on average."}, "notes": ["In a magnet one shift for all transitions is crude, and those within an ion's own shell, which colour many such crystals, are missing.", "The onsets share the error of HSE06's gap. In our tests on 44 magnetic insulators of 3d metals, HSE06 missed the measured gap, mostly an edge of absorption, by 0.7 eV on average, and was usually too wide.", "Coordinates of k are in the reciprocal axes of the conventional cell.", "The remaining notes are on the crystal's structure and ground state.", "In our tests on oxides, the gap in r²SCAN with a U missed measured ones by 0.5 eV on average, and was about as often too wide as too narrow.", "r²SCAN+U can choose the wrong magnetic order, or give one to a crystal that really has none."], "values": {"refractive_index_at_long_wavelengths": 2.63, "electronic_permittivity": 6.91, "refractive_index_at_589_nm": 3.06, "refractive_index_at_589_nm_by_polarisation": {"across c": 3.26, "along c": 2.62}, "birefringence_at_long_wavelengths": 0.413, "birefringence_at_589_nm": 0.64, "abbe_number": null, "onset_of_direct_absorption_at_1_per_μm_eV": 2.73, "onset_above_band_gap_eV": 0.16, "onset_of_direct_absorption_at_10_per_μm_eV": 2.73, "direct_absorption_at_589_nm_per_μm": 0, "efficiency_of_an_ideal_solar_cell_0.5_μm_thick_by_direct_absorption_percent": 7.7}, "structure": {"cell": {"a": 4.964, "c": 15.537}, "sites": [["Na", "6c", 0, 0, 0.1407], ["Fe", "6c", 0, 0, 0.3363], ["O", "18f", 0.0055, 0.3934, 0.933]], "relaxed_in": "r²SCAN+U (U = 2.5 eV on Fe)", "starting_structure": "a calculated one from the Materials Project"}, "ground_state": {"method": "r²SCAN+U", "program": "dft", "energy_above_hull_meV_per_atom": 78, "magnetic_order": "antiferromagnetic"}, "notes_on_the_results": {"notes": ["Every transition is moved up by 0.97 eV, which makes the least direct gap 2.73 eV, as in HSE06. The band gap in HSE06 is 2.57 eV, and without phonons nothing is absorbed between the two.", "The transition across r²SCAN+U's least direct gap, at a point near k = (0.53, −0.44, 0.11), is weak: its Kane energy 2|p|²/m is 0.20 eV, as a mean over polarisations (0.20 across c and 0.18 along c). No transition at that point up to 3.0 eV higher has a mean Kane energy of 1 eV. But absorption is strong just above that gap, so the transition across the least direct gap doesn't describe the edge.", "Up to 10 eV, the mean ε₂, smoothed by 0.1 eV, has 5 peaks, of which the lowest in energy and the most prominent are 12 at 3.2 eV, 14 at 3.7 eV, 6.3 at 5.2 eV and 6.3 at 6.9 eV.", "The mean index rises by 0.6383 from 656 to 486 nm, for an Abbe number of 3.2, which doesn't count, since the crystal absorbs at or near those wavelengths.", "Sunlight (AM1.5G) offers 5.4 mA/cm² above the band gap of 2.57 eV, of which a film 500 nm thick on a mirror, with no reflection at its front, absorbs 3.7 by direct transitions. With only the radiative loss of a perfect absorber with that gap, a film's efficiency would be 7.7%."]}, "run_times": {"this_property": ["HSE06 single point with band energies (10 atoms, 81 k-points, bands at 6 k-points, spin-polarised): 77 s on 16 vCPUs (Intel Xeon).", "r²SCAN+U single point with independent-particle optics (10 atoms, 432 k-points, 80 bands, k·p interpolation between the k-points, spin-polarised): 56 s on 16 vCPUs (Intel Xeon).", "r²SCAN+U single point with independent-particle optics (10 atoms, 432 k-points, 1 k-point for the optics, 25 empty bands, spin-polarised): 21 s on 16 vCPUs (AMD EPYC).", "Together these used 41 vCPU-minutes."]}}